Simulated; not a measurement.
{"formula": "Y2BiPaO8", "space_group": "P2/m", "property": "orbital make-up of the electronic states", "method": {"name": "r²SCAN, with Löwdin's projections of the states", "program": "our DFT code", "known_error": "In our tests on 61 crystals, our DFT code and VASP agreed within 0.05 eV on a centre and 1 point on a share nine times in ten, but another choice of orbitals often changes a share by 10 to 60% of itself, and typically moves a centre by 0.1 eV, or by 0.3 for an early metal's d and 0.7 for a metal's p."}, "notes": ["Our DFT code projects the states on free atoms' orbitals, made orthogonal by Löwdin's method, and our own script averages over energy, so counts and shares are approximate.", "A shell's centre is the mean energy of the middle 80% of its filled states, over all its element's atoms, and its marks are the means around their 10% and 90% points. Its count includes its share of the bonds, so a formally empty shell has one too.", "What a shell has below the lowest energy that is counted, as in the 2s bands of N, O and F, is left out, so its count can be short.", "Energies are from the valence-band top, and states are counted down to −12 eV, or −17 for Bi 6s. A shell may have gaps between its marks, so its centre is a mean and needn't be a level. Weight in a distant band can pull a mark far out, and the centre too.", "In reality the 5f states of Pa are much changed by spin–orbit coupling and by correlation, which are left out, so their figures are only a rough guide.", "The shares of the highest filled and the lowest empty state are means over any states that are degenerate with them. Those within 0.3 eV can differ, since a flatter band nearby can outweigh that state.", "The rest of the states lies in shells that aren't named, such as most elements' outer s, or in no orbital, as between the atoms. Most metals' empty p shells aren't projected on, so their neighbours' counts and shares take in part of that weight.", "The d shells of Y and Pa are wide enough to take in part of the neighbours' states, so their weight in the filled states can be too high.", "These states are calculated without spin–orbit coupling, which would split Bi 6p.", "The remaining notes are on the crystal's structure and ground state.", "Few compounds of Pa have been made, so a missing competing phase is likelier than usual.", "Where empty 5f levels set the gap, that in r²SCAN can be far narrower than a hybrid functional's, and we haven't tested it against measurement."], "values": {"filled_shells": {"Y 4d": {"electrons_per_atom": 1.1, "centre_eV": -2.56, "lower_mark_eV": -4.3, "upper_mark_eV": -0.9}, "Bi 6s": {"electrons_per_atom": 1.2, "centre_eV": -8.94, "lower_mark_eV": -9.6, "upper_mark_eV": -7.3}, "Bi 6p": {"electrons_per_atom": 1.1, "centre_eV": -4.07, "lower_mark_eV": -4.8, "upper_mark_eV": -2.1}, "Pa 6d": {"electrons_per_atom": 1.5, "centre_eV": -3.26, "lower_mark_eV": -4.3, "upper_mark_eV": -1.5}, "Pa 5f": {"electrons_per_atom": 1.5, "centre_eV": -1.62, "lower_mark_eV": -3.2, "upper_mark_eV": -0.5}, "O 2p": {"electrons_per_atom": 4.8, "centre_eV": -2.01, "lower_mark_eV": -4.1, "upper_mark_eV": -0.5}}, "shares_within_0.3_eV_of_the_valence_band_top_percent": {"O 2p": 92, "Pa 5f": 3, "Y 4d": 1, "the rest": 3}, "shares_within_0.3_eV_of_the_conduction_band_bottom_percent": {"O 2p": 59, "Bi 6s": 24, "Pa 5f": 5, "Y 4d": 3, "Pa 6d": 1, "the rest": 8}, "shares_of_the_highest_filled_state_percent": {"O 2p": 98, "Pa 5f": 1, "the rest": 1}, "shares_of_the_lowest_empty_state_percent": {"O 2p": 61, "Bi 6s": 23, "Y 4d": 2, "Pa 6d": 1, "the rest": 13}}, "structure": {"cell": {"a": 5.384, "b": 3.708, "c": 7.822, "beta": 94.84}, "sites": [["Y", "2m", 0.497, 0, 0.2517], ["Bi", "1b", 0, 0.5, 0], ["Pa", "1f", 0, 0.5, 0.5], ["O", "2m", 0.2399, 0, 0.4814], ["O", "2m", 0.238, 0, 0.9786], ["O", "2n", 0.216, 0.5, 0.2321], ["O", "2n", 0.2677, 0.5, 0.7244]], "relaxed_in": "r²SCAN", "starting_structure": "a calculated one from the Alexandria database"}, "ground_state": {"method": "r²SCAN", "program": "our DFT code", "energy_above_hull_meV_per_atom": 77, "magnetic_order": "none"}, "run_times": {"this_property": ["Our DFT code, r²SCAN single point with density of states (12 atoms, 192 k-points, 1,155-point k-mesh for the density of states): 27 s on 16 vCPUs (Intel Xeon)."]}}